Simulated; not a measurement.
{"formula": "Ge2OF4", "space_group": "Cc", "property": "Bader charges", "method": {"name": "r²SCAN+rVV10, with Bader's analysis of the density", "program": "our DFT code", "known_error": "In our tests on over 100 crystals, our DFT code's and VASP's mean charges of an element differed by 0.01 e in the median, and by about 0.3 e at most, in perchlorates, where our DFT code's match a calculation with all the electrons."}, "notes": ["Sites are numbered by element in the order of the structure's list, and are given only where an element's atoms differ by 0.05 e or more.", "A Bader charge is not an oxidation state: in a salt it's usually smaller, and in an alloy it also counts how the atoms share the space.", "Our own script averages the atoms' charges, and gives any maximum of the density on a bond between two like atoms of a non-metal or metalloid to those atoms.", "The remaining notes are on the crystal's structure and ground state.", "The gap of a halide in r²SCAN+rVV10 is typically 25 to 35% too narrow, by our tests."], "caution": "The crystal's structure or ground state is in some doubt; see the notes after the results.", "structure": {"cell": {"a": 5.458, "b": 18.703, "c": 5.25, "beta": 121.46}, "sites": [["Ge", "4a", 0, 0.0539, 0], ["Ge", "4a", 0.0361, 0.335, 0.6985], ["O", "4a", 0.249, 0.1264, 0.1844], ["F", "4a", 0.0463, 0.3283, 0.3803], ["F", "4a", 0.1176, 0.253, 0.8659], ["F", "4a", 0.2304, 0.0105, 0.8584], ["F", "4a", 0.3431, 0.3844, 0.9287]], "relaxed_in": "r²SCAN+rVV10", "starting_structure": "a calculated one from the Alexandria database"}, "values": {"mean_charges_e": {"Ge": 2.08, "O": -1.24, "F": -0.73}, "charges_of_unlike_sites_e": {"Ge1": 1.49, "Ge2": 2.67, "F1": -0.7, "F2": -0.71, "F3": -0.76, "F4": -0.74}, "mean_basin_volumes_Å3": {"Ge": 13.6, "O": 17.6, "F": 16.6}}, "ground_state": {"method": "r²SCAN+rVV10", "program": "our DFT code", "energy_above_hull_meV_per_atom": 121, "magnetic_order": "none"}, "notes_on_the_results": {"notes": ["The basins leave out 3% of the cell, where the density is under 0.001 electrons per bohr³.", "The remaining notes are on the crystal's structure and ground state.", "The crystal's relaxation moved far from the starting structure."]}, "run_times": {"this_property": ["Our DFT code, r²SCAN+rVV10 single point with Bader charges (14 atoms, 189 k-points): 15 s on 16 vCPUs (AMD EPYC)."]}}